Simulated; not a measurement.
{"formula": "K2Ca3Cl8", "space_group": "C2/m", "property": "electric field gradients and quadrupole couplings", "method": {"name": "r²SCAN+rVV10", "program": "dft", "known_error": "In our tests on 74 crystals, 83 quadrupole couplings of various elements lay typically 10% from the measured ones, and within 25% four times in five, though small ones can be far off."}, "notes": ["The gradients are for atoms at rest. Vzz is the tensor's principal value of largest size. A coupling is the size of eQVzz/h, for the isotope's tabulated quadrupole moment Q (Stone, IAEA, INDC(NDS)-0833, 2021). A site's number counts its element's sites in the structure's order.", "The remaining notes are on the crystal's structure and ground state.", "The gap of a halide in r²SCAN+rVV10 is typically 25 to 35% too narrow, by our tests."], "values": {"sites": {"K": {"Vzz_1e21_V_per_m2": -0.87, "asymmetry": 0.02, "isotope": "39K", "quadrupole_coupling_size_MHz": 1.27, "highest_NQR_line_MHz": 0.637}, "Ca1": {"Vzz_1e21_V_per_m2": 1.41, "asymmetry": 0.71, "isotope": "43Ca", "quadrupole_coupling_size_MHz": 1.39, "highest_NQR_line_MHz": 0.283}, "Ca2": {"Vzz_1e21_V_per_m2": 0.91, "asymmetry": 0.06, "isotope": "43Ca", "quadrupole_coupling_size_MHz": 0.893, "highest_NQR_line_MHz": 0.191}, "Cl1": {"Vzz_1e21_V_per_m2": -1.52, "asymmetry": 0.25, "Vzz_axis": "along a", "isotope": "35Cl", "quadrupole_coupling_size_MHz": 3.01, "highest_NQR_line_MHz": 1.52}, "Cl2": {"Vzz_1e21_V_per_m2": -2.96, "asymmetry": 0.3, "Vzz_axis": "at 86° to its shortest bond (to Ca)", "isotope": "35Cl", "quadrupole_coupling_size_MHz": 5.84, "highest_NQR_line_MHz": 2.97}, "Cl3": {"Vzz_1e21_V_per_m2": -2.29, "asymmetry": 0.28, "Vzz_axis": "at 85° to its shortest bond (to Ca)", "isotope": "35Cl", "quadrupole_coupling_size_MHz": 4.52, "highest_NQR_line_MHz": 2.29}}}, "structure": {"cell": {"a": 14.917, "b": 8.176, "c": 6.962, "beta": 109.35}, "sites": [["K", "4i", 0.2697, 0, 0.8393], ["Ca", "2a", 0, 0, 0], ["Ca", "4h", 0, 0.2599, 0.5], ["Cl", "4i", 0.1029, 0, 0.4098], ["Cl", "4i", 0.3863, 0, 0.5493], ["Cl", "8j", 0.1084, 0.2273, 0.898]], "relaxed_in": "r²SCAN+rVV10", "starting_structure": "a calculated one from the Open Quantum Materials Database"}, "ground_state": {"method": "r²SCAN+rVV10", "program": "dft", "energy_above_hull_meV_per_atom": 31, "magnetic_order": "none"}, "notes_on_the_results": {"notes": ["By Löwdin's projections, Cl1's p orbital along the axis of Vzz holds 1.87 electrons, and the two across it 1.85 each on average; Cl2's p orbital along the axis of Vzz holds 1.91 electrons, and the two across it 1.85 each on average; Cl3's p orbital along the axis of Vzz holds 1.91 electrons, and the two across it 1.86 each on average. These counts move charge from anions to cations, so they compare only between sites with like neighbours, and to about 0.03 electron. In our tests an imbalance of under 0.2 electron followed the gradient poorly."]}, "run_times": {"this_property": ["r²SCAN+rVV10 single point with electric field gradients (13 atoms, 120 k-points): 14 s on 16 vCPUs (Intel Xeon).", "r²SCAN+rVV10 single point (13 atoms, 120 k-points): 18 s on 16 vCPUs (Intel Xeon).", "Together these used 8.5 vCPU-minutes."]}}